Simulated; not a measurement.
{"formula": "Cs4Re6Se13", "space_group": "C2/c", "property": "orbital make-up of the electronic states", "method": {"name": "r²SCAN+rVV10, with Löwdin's projections of the states", "program": "our DFT code", "known_error": "In our tests on 61 crystals, our DFT code and VASP agreed within 0.05 eV on a centre and 1 point on a share nine times in ten, but another choice of orbitals often changes a share by 10 to 60% of itself, and typically moves a centre by 0.1 eV, or by 0.3 for an early metal's d and 0.7 for a metal's p."}, "notes": ["Our DFT code projects the states on free atoms' orbitals, made orthogonal by Löwdin's method, and our own script averages over energy, so counts and shares are approximate.", "A shell's centre is the mean energy of the middle 80% of its filled states, over all its element's atoms, and its marks are the means around their 10% and 90% points. Its count includes its share of the bonds, so a formally empty shell has one too.", "Energies are from the valence-band top, and states are counted down to −12 eV, or −17 for Cs 5p and Se 4p. A shell may have gaps between its marks, so its centre is a mean and needn't be a level. Weight in a distant band can pull a mark far out, and the centre too.", "The shares of the highest filled and the lowest empty state are means over any states that are degenerate with them. Those within 0.3 eV can differ, since a flatter band nearby can outweigh that state.", "The rest of the states lies in shells that aren't named, such as most elements' outer s, or in no orbital, as between the atoms. Most metals' empty p shells aren't projected on, so their neighbours' counts and shares take in part of that weight.", "The empty d shell of Cs isn't projected on, so the other atoms' shares take in part of that weight.", "These states are calculated without spin–orbit coupling, which would split Cs 5p, Re 5d and Se 4p.", "The remaining notes are on the crystal's structure and ground state.", "The gap in r²SCAN+rVV10 is typically 20 to 30% too narrow, by our tests."], "values": {"filled_shells": {"Cs 5p": {"electrons_per_atom": 6.0, "centre_eV": -8.89, "lower_mark_eV": -9.3, "upper_mark_eV": -8.4}, "Re 5d": {"electrons_per_atom": 5.6, "centre_eV": -3.4, "lower_mark_eV": -5.9, "upper_mark_eV": -1.1}, "Se 4p": {"electrons_per_atom": 4.5, "centre_eV": -3.07, "lower_mark_eV": -5.9, "upper_mark_eV": -0.7}}, "shares_within_0.3_eV_of_the_valence_band_top_percent": {"Se 4p": 84, "Re 5d": 11, "the rest": 4}, "shares_within_0.3_eV_of_the_conduction_band_bottom_percent": {"Se 4p": 54, "Re 5d": 32, "the rest": 14}, "shares_of_the_highest_filled_state_percent": {"Se 4p": 82, "Re 5d": 14, "the rest": 4}, "shares_of_the_lowest_empty_state_percent": {"Se 4p": 53, "Re 5d": 29, "the rest": 18}}, "structure": {"cell": {"a": 10.295, "b": 17.848, "c": 14.195, "beta": 100.88}, "sites": [["Cs", "8f", 0.2003, 0.0185, 0.272], ["Cs", "8f", 0.2194, 0.3814, 0.4208], ["Re", "8f", 0.1341, 0.2163, 0.0751], ["Re", "8f", 0.1451, 0.2061, 0.8929], ["Re", "8f", 0.1532, 0.3389, 0.9772], ["Se", "4e", 0, 0.8617, 0.25], ["Se", "8f", 0.0079, 0.4607, 0.9308], ["Se", "8f", 0.0486, 0.1802, 0.3337], ["Se", "8f", 0.0544, 0.2612, 0.5549], ["Se", "8f", 0.13, 0.0886, 0.9931], ["Se", "8f", 0.144, 0.3436, 0.1539], ["Se", "8f", 0.1665, 0.3237, 0.8019]], "relaxed_in": "r²SCAN+rVV10", "starting_structure": "a calculated one from the Materials Project"}, "ground_state": {"method": "r²SCAN+rVV10", "program": "our DFT code", "energy_above_hull_meV_per_atom": 0, "magnetic_order": "none"}, "notes_on_the_results": {"notes": ["The highest energy at which Cs 5p holds most of the states is −8.54 eV, and the next band begins 1.60 eV above that."]}, "run_times": {"this_property": ["Our DFT code, r²SCAN+rVV10 single point with density of states (46 atoms, 3×3×3 k-mesh, 196-point k-mesh for the density of states): 11 min on 16 vCPUs (Intel Xeon)."]}}